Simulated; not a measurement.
{"formula": "Y3Pd2Si3", "space_group": "Cmcm", "property": "surface energy and work function", "of": {"face": "(1 0 0)", "termination": "Y3Pd2Si3, with Y3Pd2Si3 at 2.13 Å beneath it as cut"}, "method": {"name": "r²SCAN on a slab", "program": "dft", "known_error": "In our r²SCAN tests, work functions were 0.2 eV too low on average and up to 0.7 (37 faces of 16 crystals), and five elements' mean surface energies within 21% of measurement; compounds' are untested."}, "notes": ["The surface stress is rough: in our test on one face of a metal, it went from 0.8 to 1.9 N/m with the mesh and the thickness.", "The cut breaks 19.0 Y–Si (3.00 to 3.12 Å), 10.8 Y–Pd (3.04 to 3.13 Å), 5.4 Pd–Si (2.48 Å) and 5.4 Y–Y (3.73 Å) bonds per nm², for the two new faces together.", "The slab is bare and stoichiometric. A learned potential (PET-OMat) chose its cut and starting positions, from which r²SCAN relaxed it. A reconstruction may have been missed, and no other thickness was tried."], "values": {"surface_energy_J_per_m2": 1.73, "work_function_eV": 3.83, "tensile_surface_stress_averaged_over_directions_N_per_m": 1.1, "outer_atoms_move_out_from_slab_middle_A": {"Si": {"least": -0.14, "greatest": 0.11}, "Y": {"least": -0.1, "greatest": 0.07}, "Pd": -0.14}}, "structure": {"cell": {"a": 4.255, "b": 10.408, "c": 14.189}, "sites": [["Y", "4c", 0, 0.1317, 0.25], ["Y", "8f", 0, 0.4087, 0.1096], ["Pd", "8f", 0, 0.2995, 0.5965], ["Si", "4c", 0, 0.8358, 0.25], ["Si", "8f", 0, 0.1052, 0.0392]], "relaxed_in": "r²SCAN", "starting_structure": "a calculated one from the Materials Project", "slab": {"atoms": 80, "thickness_A": 10.6, "surface_cell": {"a": 10.41, "b": 14.19, "gamma": 90.0}}}, "ground_state": {"method": "r²SCAN", "program": "dft", "energy_above_hull_meV_per_atom": 4, "magnetic_order": "none"}, "run_times": {"this_property": ["The learned potential PET-OMat, first guess at the structure, which DFT may not use (16 atoms): 13 s on 4 vCPUs (AMD EPYC).", "The learned potential PET-OMat, screening and relaxations of candidate slabs, 3 runs (at most 112 atoms): from 24 s (1 face) to 2.6 min (14 faces) on 16 vCPUs (Intel Xeon), summing to 3.5 min.", "r²SCAN relaxation in a fixed cell, 3 runs (cell with vacuum): from 32 s (16 atoms, 81 k-points, 7 steps) to 2.1 min (80 atoms, 12 k-points, 6 steps) on 16 vCPUs (AMD EPYC), summing to 3.8 min.", "r²SCAN single point, 6 runs: from 26 s (16 atoms, 845 k-points) to 2.0 min (80 atoms, 24 k-points, cell with vacuum) on 16 vCPUs (AMD EPYC), summing to 5.7 min.", "Together these used 3.5 vCPU-hours.", "These runs were for 3 cuts of its faces together."]}}